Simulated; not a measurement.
{"formula": "Ag2Al13", "space_group": "P-1", "property": "relaxed structure and formation energy", "method": {"name": "r²SCAN", "program": "dft", "known_error": "On alloys and other crystals with few anions or none in our tests, it missed measured formation enthalpies by 0.05 eV per atom and volumes by 1.5% on average. Its competing phases and elements may have used any of our builds. Put on one zero, their energies agreed within 0.13 meV per atom in nine of ten, but about one magnetic run in fifty ended in another state."}, "notes": ["A learned potential took the relaxation's first steps, and DFT finished it. No distortion of lower symmetry was looked for, except any that an order of spins or orbitals brings, so the crystal may be unstable against one.", "The hull is built from a list of measured and predicted phases of these elements, in the same method. Most of those were relaxed by a learned potential and then loosely by DFT, which in a few left the potential's cell as it was.", "In our tests the cohesive energies of 22 transition metals missed by 0.4 eV per atom on average, and a compound carries its elements' errors in proportion.", "The states at the Fermi level are averaged over about 0.1 eV.", "A label such as Al1 counts that element's sites, in the structure's order.", "The formation energy is relative to fcc Ag and fcc Al.", "Our list of phases has no other structure of this formula, so none was compared."], "structure": {"cell": {"a": 4.907, "b": 6.435, "c": 8.448, "alpha": 102.91, "beta": 106.84, "gamma": 97.84}, "sites": [["Ag", "2i", 0.3923, 0.7973, 0.5333], ["Al", "1a", 0, 0, 0], ["Al", "2i", 0.0035, 0.0013, 0.3316], ["Al", "2i", 0.1992, 0.3985, 0.2636], ["Al", "2i", 0.2017, 0.3989, 0.9341], ["Al", "2i", 0.1989, 0.4002, 0.6019], ["Al", "2i", 0.3988, 0.799, 0.8676], ["Al", "2i", 0.4017, 0.7977, 0.1987]], "relaxed_in": "r²SCAN", "before_relaxation": {"source": "a calculated one from the Alexandria database", "space_group": "P-1", "cell": {"a": 4.956, "b": 6.367, "c": 8.609, "alpha": 101.58, "beta": 106.71, "gamma": 95.82}, "sites": [["Ag", "2i", 0.3924, 0.7959, 0.5342], ["Al", "1a", 0, 0, 0], ["Al", "2i", 0.0049, 0.0008, 0.334], ["Al", "2i", 0.1998, 0.3975, 0.2649], ["Al", "2i", 0.2014, 0.3993, 0.9326], ["Al", "2i", 0.2005, 0.3997, 0.6007], ["Al", "2i", 0.3975, 0.8001, 0.8668], ["Al", "2i", 0.4025, 0.7981, 0.2014]]}}, "values": {"formation_energy_eV_per_atom": 0.026, "energy_above_hull_meV_per_atom": 38, "cohesive_energy_eV_per_atom": 3.47, "band_gap_eV": 0.0, "states_at_fermi_level_per_eV_per_atom": 0.35, "unenhanced_sommerfeld_coefficient_mJ_per_K2_per_mol_of_atoms": 0.83, "density_g_per_cm3": 3.87, "volume_Å3_per_atom": 16.2, "magnetic_order": "none", "dimensions_of_bonding": 3, "is_polar": false, "nearest_neighbours_Å": {"Ag–Al": 2.79, "Al–Al": 2.79}, "neighbours": {"Ag": "11 Al at 2.79 to 2.88 Å and 1 Ag at 2.91 Å [cuboctahedron]", "Al1 and Al4": "12 Al at 2.79 to 2.86 Å [cuboctahedron]", "Al2 and Al5": "9 Al at 2.79 to 2.87 Å and 3 Ag at 2.79 to 2.88 Å [cuboctahedron]", "Al3 and Al7": "10 Al at 2.79 to 2.88 Å and 2 Ag at 2.84 to 2.87 Å [cuboctahedron]", "Al6": "11 Al at 2.80 to 2.88 Å and 1 Ag at 2.81 Å [cuboctahedron]"}, "lowest_mixture_of_other_formulas": [{"formula": "Al", "share_of_atoms": 0.733}, {"formula": "AgAl", "space_group": "Pmmn", "share_of_atoms": 0.267, "formation_energy_eV_per_atom": -0.043, "structure_is_from": "Alexandria"}], "energy_above_that_mixture_meV_per_atom": 38}, "notes_on_the_results": {"notes": ["The relaxed crystal is itself among the listed phases, one from Alexandria.", "No moments survive from a start with parallel spins."]}, "run_times": {"relaxation_and_ground_state": ["The learned potential PET-MAD, first guess at the structure, which DFT may not use (15 atoms): 11 s on 4 vCPUs (Intel Xeon).", "r²SCAN single point, 4 runs (15 atoms): from 14 s (45 k-points, spin-polarised) to 49 s (420 k-points) on 4 vCPUs (Intel Xeon), summing to 1.7 min.", "r²SCAN relaxation, 2 runs (15 atoms): 18 s (168 k-points, 8 steps) and 30 s (420 k-points, 6 steps) on 16 vCPUs (AMD EPYC).", "r²SCAN single point with band energies (15 atoms, 216 k-points, bands at 524 k-points): 15 s on 16 vCPUs (AMD EPYC).", "Together these used 24 vCPU-minutes."]}}